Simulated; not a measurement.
{"formula": "Cs3TlBr4", "space_group": "P2/c", "property": "orbital make-up of the electronic states", "method": {"name": "r²SCAN+rVV10, with Löwdin's projections of the states", "program": "our DFT code", "known_error": "In our tests on 61 crystals, our DFT code and VASP agreed within 0.05 eV on a centre and 1 point on a share nine times in ten, but another choice of orbitals often changes a share by 10 to 60% of itself, and typically moves a centre by 0.1 eV, or by 0.3 for an early metal's d and 0.7 for a metal's p."}, "notes": ["Our DFT code projects the states on free atoms' orbitals, made orthogonal by Löwdin's method, and our own script averages over energy, so counts and shares are approximate.", "A shell's centre is the mean energy of the middle 80% of its filled states, over all its element's atoms, and its marks are the means around their 10% and 90% points. Its count includes its share of the bonds, so a formally empty shell has one too.", "Energies are from the valence-band top, and states are counted down to −17 eV. A shell may have gaps between its marks, so its centre is a mean and needn't be a level. Weight in a distant band can pull a mark far out, and the centre too.", "The shares of the highest filled and the lowest empty state are means over any states that are degenerate with them. Those within 0.3 eV can differ, since a flatter band nearby can outweigh that state.", "The rest of the states lies in shells that aren't named, such as most elements' outer s, or in no orbital, as between the atoms. At the lowest empty state it is so large that the named shells are a poor description. Most metals' empty p shells aren't projected on, so their neighbours' counts and shares take in part of that weight.", "The empty d shell of Cs isn't projected on, so the other atoms' shares take in part of that weight.", "These states are calculated without spin–orbit coupling, which would split Br 4p, Cs 5p and Tl 6p.", "The remaining notes are on the crystal's structure and ground state.", "Without spin–orbit coupling, the gap in r²SCAN+rVV10 of a halide of Tl or Pb is typically about 10% too narrow.", "With spin–orbit coupling a gap in r²SCAN+rVV10 is usually too narrow, so it needn't be nearer the real one than the gap without."], "structure": {"cell": {"a": 8.652, "b": 10.013, "c": 8.643, "beta": 109.63}, "sites": [["Cs", "2e", 0, 0.123, 0.25], ["Cs", "2e", 0, 0.6295, 0.25], ["Cs", "2f", 0.5, 0.3729, 0.25], ["Tl", "2f", 0.5, 0.8788, 0.25], ["Br", "4g", 0.2562, 0.3662, 0.5092], ["Br", "4g", 0.27, 0.114, 0.9995]], "relaxed_in": "r²SCAN+rVV10", "starting_structure": "a calculated one from the Alexandria database"}, "values": {"filled_shells": {"Cs 5p": {"electrons_per_atom": 6.0, "centre_eV": -6.85, "lower_mark_eV": -7.0, "upper_mark_eV": -6.7}, "Tl 6s": {"electrons_per_atom": 2.0, "centre_eV": -3.28, "lower_mark_eV": -3.9, "upper_mark_eV": -0.1}, "Tl 6p": {"electrons_per_atom": 0.8, "centre_eV": null, "lower_mark_eV": null, "upper_mark_eV": -1.1}, "Br 4p": {"electrons_per_atom": 5.7, "centre_eV": -0.96, "lower_mark_eV": -1.6, "upper_mark_eV": -0.5}}, "shares_within_0.3_eV_of_the_valence_band_top_percent": {"Br 4p": 75, "Tl 6s": 22, "the rest": 3}, "shares_within_0.3_eV_of_the_conduction_band_bottom_percent": {"Tl 6p": 62, "Br 4p": 6, "the rest": 32}, "shares_of_the_highest_filled_state_percent": {"Br 4p": 75, "Tl 6s": 23, "the rest": 2}, "shares_of_the_lowest_empty_state_percent": {"Tl 6p": 56, "Br 4p": 5, "the rest": 40}}, "ground_state": {"method": "r²SCAN+rVV10", "program": "our DFT code", "energy_above_hull_meV_per_atom": 50, "magnetic_order": "none"}, "notes_on_the_results": {"notes": ["Part of Tl 6p lies far down, among the s bands, which pull its lower mark down to −13.2 eV, and can pull its centre too, which comes out at −2.89 eV, so neither is given as a value.", "The highest energy at which Cs 5p holds most of the states is −6.62 eV, and the next band begins 2.65 eV above that."]}, "run_times": {"this_property": ["Our DFT code, r²SCAN+rVV10 single point with density of states (16 atoms, 3×3×3 k-mesh, 294-point k-mesh for the density of states): 46 s on 16 vCPUs (AMD EPYC)."]}}